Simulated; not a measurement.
{"formula": "FeNbTe3", "space_group": "P2_1/m", "property": "Bader charges", "method": {"name": "r²SCAN+rVV10, with Bader's analysis of the density", "program": "our DFT code", "known_error": "In our tests on over 100 crystals, our DFT code's and VASP's mean charges of an element differed by 0.01 e in the median, and by about 0.3 e at most, in perchlorates, where our DFT code's match a calculation with all the electrons."}, "notes": ["Sites are numbered by element in the order of the structure's list, and are given only where an element's atoms differ by 0.05 e or more.", "A Bader charge is not an oxidation state: in a salt it's usually smaller, and in an alloy it also counts how the atoms share the space.", "Our own script averages the atoms' charges, and gives any maximum of the density on a bond between two like atoms of a non-metal or metalloid to those atoms.", "The values leave out spin–orbit coupling.", "The remaining notes are on the crystal's structure and ground state.", "r²SCAN's large moments can open a gap in a chalcogenide or pnictide of Fe, Co or Ni that is really a metal, as FeSe is, though a real gap may also be over twice as wide.", "r²SCAN+rVV10 can choose the wrong magnetic order, or give one to a crystal that really has none."], "values": {"mean_charges_e": {"Fe": 0.38, "Nb": 1.24, "Te": -0.54}, "charges_of_unlike_sites_e": {"Te1": -0.52, "Te2": -0.49, "Te3": -0.61}, "mean_basin_volumes_Å3": {"Fe": 13.7, "Nb": 15.2, "Te": 35.0}}, "structure": {"cell": {"a": 7.615, "b": 3.689, "c": 10.475, "beta": 114.43}, "sites": [["Fe", "2e", 0.0354, 0.25, 0.4036], ["Nb", "2e", 0.9625, 0.25, 0.8028], ["Te", "2e", 0.2291, 0.25, 0.6777], ["Te", "2e", 0.3239, 0.25, 0.3401], ["Te", "2e", 0.7813, 0.25, 0.9977]], "relaxed_in": "r²SCAN+rVV10", "starting_structure": "a calculated one, made by putting other elements into a structure from the Materials Project or the Crystallography Open Database and relaxing it with the learned potential PET-OMat"}, "ground_state": {"method": "r²SCAN+rVV10", "program": "our DFT code", "energy_above_hull_meV_per_atom": 6, "magnetic_order": "antiferromagnetic"}, "run_times": {"this_property": ["Our DFT code, r²SCAN+rVV10 single point with Bader charges (10 atoms, 144 k-points, spin-polarised): 55 s on 16 vCPUs (AMD EPYC)."]}}